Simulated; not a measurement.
{"formula": "ZnS", "space_group": "R3m", "property": "relaxed structure and formation energy", "method": {"name": "r²SCAN", "program": "dft", "known_error": "On compounds other than oxides and halides in our tests, it missed measured formation enthalpies by 0.06 eV per atom and volumes by 1.6% on average. Its competing phases and elements may have used any of our builds. Put on one zero, their energies agreed within 0.13 meV per atom in nine of ten, but about one magnetic run in fifty ended in another state."}, "notes": ["A learned potential took the relaxation's first steps, and DFT finished it. No distortion of lower symmetry was looked for, except any that an order of spins or orbitals brings, so the crystal may be unstable against one.", "The hull is built from a list of measured and predicted phases of these elements, in the same method. Most of those were relaxed by a learned potential and then loosely by DFT, which in a few left the potential's cell as it was.", "A label such as Zn1 counts that element's sites, in the structure's order.", "The formation energy is relative to hcp Zn and orthorhombic S₈.", "The gap in r²SCAN is typically 20 to 30% too narrow, by our tests."], "values": {"formation_energy_eV_per_atom": -0.981, "energy_above_hull_meV_per_atom": 0, "cohesive_energy_eV_per_atom": 3.19, "band_gap_eV": 2.72, "gap_is_direct": true, "least_direct_gap_eV": 2.72, "density_g_per_cm3": 4.13, "volume_Å3_per_atom": 19.57, "magnetic_order": "none", "dimensions_of_bonding": 3, "is_polar": true, "nearest_neighbours_Å": {"Zn–S": 2.33}, "neighbours": {"Zn1, Zn2, Zn3, Zn4, Zn5, Zn6, Zn7, Zn8, Zn9, Zn10, Zn11, Zn12, Zn13, Zn14, Zn15, Zn16, Zn17 and Zn18": "4 S at 2.33 to 2.34 Å [ZnS₄ tetrahedron]", "S1, S2, S3, S4, S5, S6, S7, S8, S9, S10, S11, S12, S13, S14, S15, S16, S17 and S18": "4 Zn at 2.33 to 2.34 Å"}, "shortest_distances_of_other_pairs_Å": {"Zn–Zn": 3.81}, "lowest_mixture_of_other_formulas": [{"formula": "ZnS2", "space_group": "Pa-3", "share_of_atoms": 0.75, "formation_energy_eV_per_atom": -0.51, "structure_is_from": "the Materials Project"}, {"formula": "Zn", "share_of_atoms": 0.25}], "energy_above_that_mixture_meV_per_atom": -599}, "measured": ["Measured on ZnS (β (cubic)): band gap 3.6 eV (direct).", "Measured on ZnS (β, F-43m): band gap 3.6 eV (0 K).", "Measured on ZnS (zincblende, F-43m): band gap 3.66 eV (300 K, direct).", "Measured on ZnS (sphalerite, F-43m): band gap 3.6 eV (at Γ).", "Measured on ZnS (sphalerite, F-43m): band gap 3.8 eV (p-type).", "Measured on ZnS (zinc blende, F-43m): band gap 3.68 eV (direct, bulk).", "Measured on ZnS (phase not stated): cohesive energy 145.8 kcal/mol.", "Measured on ZnS (phase not stated): cohesive energy 615.51 kJ/mol (standard enthalpy of atomisation at 298 K).", "Measured on ZnS (phase not stated): cohesive energy 3.18 eV per atom (printed per chemical bond, four bonds per atom pair).", "Measured on ZnS (phase not stated): density 4.08 g/cm³ (CVD).", "Measured on ZnS (6H, P63mc): density 4.099 g/cm³.", "Measured on ZnS (phase not stated): density 4 g/cm³.", "Measured on ZnS (sphalerite, F-43m): formation enthalpy -202.9 kJ/mol (298 K).", "Measured on ZnS (zincblende, F-43m): formation enthalpy -205 kJ/mol, or -1.06 eV/atom (298 K).", "Measured on ZnS (F-43m): formation enthalpy -206 kJ/mol (298 K, thermochemical tables).", "Measured: volume 19.78 Å³/atom (diffraction)."], "structure": {"cell": {"a": 3.81, "c": 168.143}, "sites": [["Zn", "3a", 0, 0, 0], ["Zn", "3a", 0, 0, 0.0371], ["Zn", "3a", 0, 0, 0.0741], ["Zn", "3a", 0, 0, 0.1296], ["Zn", "3a", 0, 0, 0.1667], ["Zn", "3a", 0, 0, 0.2222], ["Zn", "3a", 0, 0, 0.2778], ["Zn", "3a", 0, 0, 0.3148], ["Zn", "3a", 0, 0, 0.3889], ["Zn", "3a", 0, 0, 0.4445], ["Zn", "3a", 0, 0, 0.5186], ["Zn", "3a", 0, 0, 0.5741], ["Zn", "3a", 0, 0, 0.6296], ["Zn", "3a", 0, 0, 0.6852], ["Zn", "3a", 0, 0, 0.7593], ["Zn", "3a", 0, 0, 0.8149], ["Zn", "3a", 0, 0, 0.8704], ["Zn", "3a", 0, 0, 0.9259], ["S", "3a", 0, 0, 0.0232], ["S", "3a", 0, 0, 0.0603], ["S", "3a", 0, 0, 0.1158], ["S", "3a", 0, 0, 0.1528], ["S", "3a", 0, 0, 0.2084], ["S", "3a", 0, 0, 0.2639], ["S", "3a", 0, 0, 0.301], ["S", "3a", 0, 0, 0.375], ["S", "3a", 0, 0, 0.4306], ["S", "3a", 0, 0, 0.5047], ["S", "3a", 0, 0, 0.5602], ["S", "3a", 0, 0, 0.6157], ["S", "3a", 0, 0, 0.6713], ["S", "3a", 0, 0, 0.7454], ["S", "3a", 0, 0, 0.8009], ["S", "3a", 0, 0, 0.8565], ["S", "3a", 0, 0, 0.912], ["S", "3a", 0, 0, 0.9861]], "relaxed_in": "r²SCAN", "before_relaxation": {"source": "a calculated one from the Materials Project", "space_group": "R3m", "cell": {"a": 3.876, "c": 169.513}, "sites": [["Zn", "3a", 0, 0, 0], ["Zn", "3a", 0, 0, 0.037], ["Zn", "3a", 0, 0, 0.0741], ["Zn", "3a", 0, 0, 0.1296], ["Zn", "3a", 0, 0, 0.1667], ["Zn", "3a", 0, 0, 0.2222], ["Zn", "3a", 0, 0, 0.2778], ["Zn", "3a", 0, 0, 0.3148], ["Zn", "3a", 0, 0, 0.3889], ["Zn", "3a", 0, 0, 0.4445], ["Zn", "3a", 0, 0, 0.5185], ["Zn", "3a", 0, 0, 0.5741], ["Zn", "3a", 0, 0, 0.6296], ["Zn", "3a", 0, 0, 0.6852], ["Zn", "3a", 0, 0, 0.7593], ["Zn", "3a", 0, 0, 0.8148], ["Zn", "3a", 0, 0, 0.8704], ["Zn", "3a", 0, 0, 0.9259], ["S", "3a", 0, 0, 0.0232], ["S", "3a", 0, 0, 0.0602], ["S", "3a", 0, 0, 0.1158], ["S", "3a", 0, 0, 0.1528], ["S", "3a", 0, 0, 0.2084], ["S", "3a", 0, 0, 0.2639], ["S", "3a", 0, 0, 0.301], ["S", "3a", 0, 0, 0.375], ["S", "3a", 0, 0, 0.4306], ["S", "3a", 0, 0, 0.5047], ["S", "3a", 0, 0, 0.5602], ["S", "3a", 0, 0, 0.6158], ["S", "3a", 0, 0, 0.6713], ["S", "3a", 0, 0, 0.7454], ["S", "3a", 0, 0, 0.8009], ["S", "3a", 0, 0, 0.8565], ["S", "3a", 0, 0, 0.9121], ["S", "3a", 0, 0, 0.9861]]}}, "notes_on_the_results": {"notes": ["Through its 4 S, each Zn shares corners with 12 Zn (Zn–S–Zn 109 to 110°).", "Another structure of this formula, a measured one (COD 9000107) in space group F-43m, lies 1 meV per atom below the crystal, which counts as a tie, and has nearly the same volume.", "No moments survive from a start with parallel spins.", "The band gap is direct, at Γ."]}, "run_times": {"relaxation_and_ground_state": ["The learned potential PET-MAD, first guess at the structure, which DFT may not use (36 atoms): 16 s on 4 vCPUs (AMD EPYC).", "r²SCAN single point, 2 runs (36 atoms): 23 s (100 k-points) and 26 s (49 k-points, spin-polarised) on 16 vCPUs (Intel Xeon).", "r²SCAN relaxation (36 atoms, 49 k-points, 4 steps): 13 s on 16 vCPUs (AMD EPYC).", "r²SCAN single point with band energies, 2 runs (36 atoms, 49 k-points): 18 s (bands at 6 k-points) and 41 s (bands at 24 k-points) on 16 vCPUs (Intel Xeon).", "Together these used 33 vCPU-minutes."]}}